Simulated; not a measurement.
{"formula": "LaGaTiO5", "space_group": "C2/c", "property": "surface energy and band edges", "of": {"face": "(1 0 0)", "termination": "O, with O at 0.56 Å and LaGaTiO at 1.20 Å beneath it as cut"}, "method": {"name": "r²SCAN on a slab, with HSE06 for the band edges that are marked so", "program": "dft", "known_error": "In our tests on ten faces, ionisation energies were on average 0.4 eV off in HSE06 and 0.8 in r²SCAN, and up to 1.1 and 1.7 too low (MgO), and seven faces' affinities 0.3 and 0.4 eV off on average, and up to 0.9 and 1.2; the surface energy is untested."}, "notes": ["The band edges are the crystal's own, and leave out the face's states in the gap.", "The cut breaks 6.1 La–O (2.48 Å) and 6.1 Ti–O (1.99 Å) bonds per nm², for the two new faces together.", "The slab is bare and stoichiometric. A learned potential (PET-OMat) chose its cut and starting positions, from which r²SCAN relaxed it, with its middle held. A reconstruction may have been missed.", "The remaining notes are on the crystal's structure and ground state.", "In a wide-gap oxide of Ti, V, Nb, Ta, Mo or W, the gap in r²SCAN is typically 0 to 15% below the measured edge of absorption, by our tests."], "caution": "Some of these results are doubtful; see the notes after them.", "structure": {"cell": {"a": 6.709, "b": 9.115, "c": 7.216, "beta": 112.3}, "sites": [["La", "4e", 0, 0.3304, 0.25], ["Ga", "4e", 0, 0.6842, 0.25], ["Ti", "4a", 0, 0, 0], ["O", "4e", 0, 0.0655, 0.25], ["O", "8f", 0.1034, 0.2029, 0.5965], ["O", "8f", 0.1937, 0.4435, 0.9256]], "relaxed_in": "r²SCAN", "starting_structure": "a calculated one from the Alexandria database", "slab": {"atoms": 96, "thickness_A": 18.6, "surface_cell": {"a": 7.22, "b": 9.11, "gamma": 90.0}}}, "values": {"surface_energy_J_per_m2": 0.69, "ionisation_energy_eV": 6.57, "electron_affinity_eV": 3.22, "ionisation_energy_hse06_eV": 7.27, "electron_affinity_hse06_eV": 2.72, "gap_at_face_eV": 3.02, "filled_surface_states_above_valence_top_eV": 0.33, "tensile_surface_stress_averaged_over_directions_N_per_m": 2.4, "outer_atoms_move_out_from_slab_middle_A": {"O": -0.31}}, "ground_state": {"method": "r²SCAN", "program": "dft", "energy_above_hull_meV_per_atom": 30, "magnetic_order": "none"}, "notes_on_the_results": {"notes": ["The surface stress isn't converged with thickness: a thinner slab gives 2.7 N/m."]}, "run_times": {"this_property": ["The learned potential PET-OMat, first guess at the structure, which DFT may not use (16 atoms): 8 s on 4 vCPUs (Intel Xeon).", "The learned potential PET-OMat, screening and relaxations of candidate slabs, 3 runs (at most 128 atoms): from 2.1 min (1 face) to 9.9 min (14 faces) on 16 vCPUs, summing to 15 min.", "r²SCAN relaxation in a fixed cell, 8 runs (cell with vacuum): from 23 s (48 atoms, 9 k-points, 8 steps) to 2.1 min (64 atoms, 9 k-points, 8 steps) on 16 vCPUs, summing to 6.5 min.", "r²SCAN single point, 12 runs (cell with vacuum): from 10 s (48 atoms, 6 k-points) to 43 s (96 atoms, 8 k-points) on 16 vCPUs, summing to 4.3 min.", "r²SCAN single point, 3 runs (16 atoms): from 15 s (72 k-points) to 19 s (64 k-points) on 4 vCPUs (Intel Xeon), summing to 52 s.", "r²SCAN single point with band energies, 4 runs (cell with vacuum): from 51 s to 89 s (both of those: 64 atoms, 12 k-points, bands at 29 k-points) on 16 vCPUs, summing to 4.9 min.", "r²SCAN single point with band energies, 2 runs (16 atoms, bands at 1 k-point): 8 s (24 k-points) and 9 s (45 k-points) on 4 vCPUs (Intel Xeon).", "HSE06 single point with band energies (16 atoms, 24 k-points, bands at 3 k-points): 12 s on 16 vCPUs (AMD EPYC).", "HSE06 single point, 4 runs (cell with vacuum): from 57 s (48 atoms, 6 k-points) to 3.2 min (64 atoms, 6 k-points) on 16 vCPUs, summing to 7.5 min.", "Together these used 10 vCPU-hours.", "These runs were for 4 cuts of its faces together."]}}